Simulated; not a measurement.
{"formula": "Sr2ZnRuO5", "space_group": "Cmc2_1", "property": "orbital make-up of the electronic states", "method": {"name": "r²SCAN, with Löwdin's projections of the states", "program": "our DFT code", "known_error": "In our tests on 61 crystals, our DFT code and VASP agreed within 0.05 eV on a centre and 1 point on a share nine times in ten, but another choice of orbitals often changes a share by 10 to 60% of itself, and typically moves a centre by 0.1 eV, or by 0.3 for an early metal's d and 0.7 for a metal's p."}, "notes": ["Our DFT code projects the states on free atoms' orbitals, made orthogonal by Löwdin's method, and our own script averages over energy, so counts and shares are approximate.", "A shell's centre is the mean energy of the middle 80% of its filled states, over all its element's atoms, and its marks are the means around their 10% and 90% points. Its count includes its share of the bonds, so a formally empty shell has one too.", "What a shell has below the lowest energy that is counted, as in the 2s bands of N, O and F, is left out, so its count can be short.", "In our tests against measurement (in arXiv:1505.05245 and arXiv:2007.11150), r²SCAN put the d states of Zn and Cd 1.6 to 3.2 eV too high.", "Energies are from the valence-band top, and states are counted down to −12 eV, or −17 for Zn 3d. A shell may have gaps between its marks, so its centre is a mean and needn't be a level. Weight in a distant band can pull a mark far out, and the centre too.", "The shares of the highest filled and the lowest empty state are means over any states that are degenerate with them. Those within 0.3 eV can differ, since a flatter band nearby can outweigh that state.", "The rest of the states lies in shells that aren't named, such as most elements' outer s, or in no orbital, as between the atoms. Most metals' empty p shells aren't projected on, so their neighbours' counts and shares take in part of that weight.", "The empty d shell of Sr is projected on for the shares, and not for the counts.", "The d shell of Sr is wide enough to take in part of the neighbours' states, so its weight in the filled states can be too high.", "The remaining notes are on the crystal's structure and ground state.", "r²SCAN can choose the wrong magnetic order, or give one to a crystal that really has none."], "caution": "The crystal's structure or ground state is in some doubt; see the notes after the results.", "structure": {"cell": {"a": 3.313, "b": 14.078, "c": 10.117}, "sites": [["Sr", "4a", 0, 0.1112, 0], ["Sr", "4a", 0, 0.1312, 0.3967], ["Zn", "4a", 0, 0.4577, 0.2346], ["Ru", "4a", 0, 0.2152, 0.6797], ["O", "4a", 0, 0.071, 0.6488], ["O", "4a", 0, 0.2823, 0.0563], ["O", "4a", 0, 0.3016, 0.3046], ["O", "4a", 0, 0.3507, 0.6919], ["O", "4a", 0, 0.4991, 0.91]], "relaxed_in": "r²SCAN", "starting_structure": "a calculated one from the Alexandria database"}, "values": {"filled_shells": {"Zn 3d": {"electrons_per_atom": 9.9, "centre_eV": -5.77, "lower_mark_eV": -6.7, "upper_mark_eV": -3.4}, "Ru 4d": {"electrons_per_atom": 6.0, "centre_eV": -3.3, "lower_mark_eV": -6.1, "upper_mark_eV": -0.5}, "O 2p": {"electrons_per_atom": 5.1, "centre_eV": -3.31, "lower_mark_eV": -5.9, "upper_mark_eV": -1.4}}, "shares_within_0.3_eV_of_the_valence_band_top_percent": {"Ru 4d": 66, "O 2p": 29, "Sr 4d": 2, "the rest": 3}, "shares_within_0.3_eV_of_the_conduction_band_bottom_percent": {"Ru 4d": 67, "O 2p": 28, "Sr 4d": 2, "the rest": 3}, "shares_of_the_highest_filled_state_percent": {"Ru 4d": 69, "O 2p": 28, "Sr 4d": 1, "the rest": 2}, "shares_of_the_lowest_empty_state_percent": {"Ru 4d": 68, "O 2p": 26, "Sr 4d": 2, "the rest": 3}}, "ground_state": {"method": "r²SCAN", "program": "our DFT code", "energy_above_hull_meV_per_atom": 63, "magnetic_order": "antiferromagnetic"}, "notes_on_the_results": {"notes": ["The remaining notes are on the crystal's structure and ground state.", "Without a U, the gap in r²SCAN of a compound with moments on an open d shell can be several times too narrow.", "The ground state leaves out spin–orbit coupling, which is strong on Ru, and can change or remove the moments, and with them the order and any gap."]}, "run_times": {"this_property": ["Our DFT code, r²SCAN single point with density of states, 2 runs (36 atoms, 48 k-points, 432-point k-mesh for the density of states, spin-polarised): 10 min each on 16 vCPUs (AMD EPYC).", "Of these, the runs added for the analysis of the shells (methods run: r²SCAN) used 2.7 vCPU-hours.", "Of these, the runs added for the analysis of the band edges (methods run: r²SCAN) used 2.8 vCPU-hours.", "A calculation may also rest on runs that weren't added for it."]}}